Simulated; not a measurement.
{"formula": "ZrPdAs", "space_group": "P-62m", "property": "optical response and colour of a metal", "method": {"name": "r²SCAN", "program": "dft", "known_error": "In our tests on 21 metals, its reflectance near 633 nm missed the measured one by 4 percentage points in the median, but by 19 to 28 in copper, TiN and AuAl₂, and in an earlier test by 38 in VN."}, "notes": ["The spectrum is that of independent particles, without local fields or spin–orbit coupling. The free electrons' damping isn't calculated, but taken as 0.1 eV. The transitions between bands are smeared by 0.1 eV, and their lifetimes, which would smooth peaks and dips, are left out.", "A reflectance is a flat surface's at normal incidence, and the colour is that of its mirror reflection in daylight. They and ε are means over polarisations. The film is free-standing and has that mean ε, and the sunlight is AM1.5G. The sphere is far smaller than the wavelength, and a value for a range is a mean over photon energy.", "These are the figures of the magnetic order that is given, and can change much with that order. The plasma energy and colour can be far off if the moments are false.", "The lowest plasmon is taken as the first energy at which ε₁ rises through zero with an ε₂ under 2, or under 5 if that zero is sharp. The strongest peak of energy loss can lie far higher. Over 8 eV ε₁ often grazes zero, so the plasmon can be many eV wide, and another zero could have counted. Its energy hasn't been tested against measurement."], "caution": "The crystal's structure or ground state is in some doubt; see the notes after the results.", "structure": {"cell": {"a": 6.73, "c": 3.965}, "sites": [["Zr", "3f", 0.405, 0, 0], ["Pd", "3g", 0.738, 0, 0.5], ["As", "1a", 0, 0, 0], ["As", "2d", "1/3", "2/3", 0.5]], "relaxed_in": "r²SCAN", "starting_structure": "a calculated one from the Materials Cloud three-dimensional crystals database, as copied in the data set Massive Atomic Diversity"}, "values": {"unscreened_plasma_energy_of_free_electrons_eV": 2.63, "least_unscreened_plasma_energy_over_polarisations_eV": 2.17, "polarisation_of_plasmon_and_onset": "along c", "lowest_plasmon_eV": 18.57, "interband_onset_eV": null, "reflectance_percent": {"450 nm": 46, "550 nm": 48, "633 nm": 47, "650 nm": 47}, "permittivity_at_633_nm": {"ε1": 8.2, "ε2": 18}, "interband_ε2": {"0.5 eV": 41, "0.75 eV": 23, "1 eV": 17, "1.25 eV": 21, "1.5 eV": 18, "2 eV": 18, "3 eV": 15, "5 eV": 8.7}, "colour_CIELAB": {"L*": 74, "a*": -1, "b*": 1, "C*": 2}, "sunlight_absorbed_by_an_opaque_piece_percent": 51, "daylight_through_a_10_nm_film_percent": 24, "width_of_hyperbolic_range_eV": 0.0, "absorption_of_a_small_sphere_in_water_um2_per_um3": {"400 to 700 nm": 12, "700 to 1350 nm": 5.3}, "mean_interband_ε2_from_800_to_2500_nm": 22}, "ground_state": {"method": "r²SCAN", "program": "dft", "energy_above_hull_meV_per_atom": 56, "magnetic_order": "ferromagnetic", "kind_of_order_is_decided_in_this_method": false}, "notes_on_the_results": {"notes": ["The free electrons' plasma energy is 2.63 eV (2.2 across c and 3.4 along c). The plasmon is given for light polarised along c, where the crystal conducts best. That polarisation's ε₁ first rises through zero at 0.91 eV, but with an ε₂ of 13 that is too damped to count as a plasmon. The lowest zero that is sharp, or has little loss, is the plasmon at 18.57 eV.", "For light polarised along c, the ε₂ of the transitions between bands is already over 1 at 0.3 eV, the lowest energy that is looked at, so no onset is given. A clear window, in which it stays under 1 just above the plasmon, is looked for only where the plasmon lies under 5 eV.", "The absorption of a small sphere of it in water has no strong, clear peak between 0.5 and 5 eV, but rises to 50 μm² per μm³ by 5 eV. The sphere's plasmon needs ε₁ near −3.5 and a small ε₂.", "From 5.13 eV to 6.77 eV, ε₁ is negative for one polarisation and positive for another, and that is the widest of several such stretches. But to count as hyperbolic it has to be larger in size than ε₂ in both, and no such range is 0.05 eV wide. Within that stretch it comes nearest at 6.44 eV, where ε is −1.0 + 7.4i across c and 2.1 + 8.6i along c.", "The remaining notes are on the crystal's structure and ground state.", "Another structure of this formula, one built by analogy with a form of ZrNiAs, in space group Pnma, lies 22 meV per atom below the crystal.", "Another structure of this formula, a measured one (COD 1526314) in space group Pmmn, lies 19 meV per atom below the crystal.", "The magnetic order is undecided, since the lowest states are too close to rank with confidence. DFT often gives a metal weak moments that the real one lacks, so this one's may not be real."]}, "run_times": {"this_property": ["r²SCAN single point with independent-particle optics (9 atoms, 832 k-points, 77 empty bands, spin-polarised): 31 min on 4 vCPUs (AMD EPYC)."]}}